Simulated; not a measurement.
{"material": "amorphous Si oxynitride with 32% N", "nominal_atomic_percent": {"N": 20.25, "O": 43.04, "Si": 36.71}, "how_its_cells_were_made": "The learned potential PET-MAD-S 1.6 cooled 6 melts of about 98 atoms (starting temperature 3900 to 4200 K) at 86 to 92 K/ps, with its pressure corrected to DFT's, to 45% of their starting temperature, and then to 300 K in a few ps. VASP, in r²SCAN+rVV10 without spin, then relaxed each glass's atoms and volume at 0 K. Springs kept the hot anions from pairing. So fast a quench leaves more disorder than a real glass has, and the composition may really crystallise or unmix.", "cell": "Number 2 of 6. One cell's values scatter about the glass's.", "atoms_in_the_cell": {"N": 20, "O": 42, "Si": 36}, "structure": {"method": "A learned potential's quench, last relaxed in r²SCAN+rVV10 by our DFT code.", "cubic_cell_side_angstrom": 10.8, "positions_angstrom": {"N": [[10.2, 3.14, 5.75], [2.24, 1.55, 9.03], [8.63, 3.17, 7.57], [2.9, 7.71, 8.94], [4.75, 8.52, 0.34], [7.52, 2.91, 10.44], [6.49, 2.12, 4.69], [5.15, 3.83, 0.9], [2.0, 4.1, 4.68], [6.07, 0.32, 0.72], [9.54, 5.91, 6.55], [3.13, 4.79, 1.97], [4.64, 10.56, 9.17], [7.65, 3.24, 2.48], [3.54, 1.87, 5.22], [8.53, 0.29, 0.74], [5.49, 6.58, 2.12], [1.67, 10.04, 8.68], [8.4, 0.59, 5.99], [10.76, 0.92, 7.21]], "O": [[4.52, 9.0, 4.73], [10.01, 2.39, 1.19], [7.01, 9.73, 7.79], [2.81, 7.73, 6.26], [7.6, 5.21, 1.01], [6.53, 4.57, 8.26], [1.11, 6.12, 3.25], [4.43, 3.21, 8.73], [10.63, 7.83, 4.86], [7.04, 0.99, 9.02], [2.06, 7.28, 0.66], [7.03, 9.2, 5.39], [4.29, 6.09, 10.61], [9.18, 8.72, 6.8], [0.55, 7.72, 7.5], [7.93, 4.36, 5.05], [3.17, 10.64, 0.31], [5.43, 0.95, 6.91], [9.93, 6.5, 0.5], [7.03, 8.83, 1.86], [10.51, 3.74, 3.2], [2.73, 2.12, 1.37], [4.74, 3.64, 6.26], [8.64, 5.18, 9.47], [5.64, 4.53, 3.79], [2.58, 3.87, 10.27], [10.5, 0.91, 9.87], [7.29, 7.31, 10.67], [0.31, 8.35, 10.06], [2.33, 3.6, 7.34], [2.36, 10.29, 5.48], [2.13, 8.41, 3.74], [7.27, 10.8, 3.32], [0.72, 0.26, 1.35], [0.1, 8.21, 2.12], [9.14, 1.61, 3.67], [6.08, 6.88, 4.89], [4.18, 5.72, 7.6], [1.09, 1.64, 4.26], [5.17, 8.05, 7.1], [2.85, 0.19, 3.01], [3.68, 6.12, 4.15]], "Si": [[5.05, 4.39, 7.8], [0.5, 3.16, 4.51], [3.36, 3.5, 0.88], [7.33, 1.2, 10.58], [5.73, 8.31, 5.57], [6.18, 7.74, 1.02], [0.71, 7.66, 3.54], [3.77, 7.3, 7.5], [2.45, 5.26, 3.48], [10.16, 0.89, 0.62], [8.05, 9.79, 6.52], [9.54, 1.87, 6.74], [6.0, 0.12, 8.17], [8.44, 6.11, 10.76], [7.3, 10.41, 1.77], [9.32, 2.81, 2.59], [5.27, 6.1, 3.76], [0.4, 7.54, 0.66], [9.11, 4.39, 6.26], [4.59, 5.42, 1.27], [7.83, 1.0, 4.45], [2.81, 3.1, 8.85], [6.96, 3.64, 4.02], [2.43, 0.78, 4.51], [7.88, 3.83, 8.93], [4.84, 10.18, 0.05], [1.27, 8.4, 8.72], [6.9, 3.76, 1.0], [2.98, 0.08, 9.26], [2.28, 0.6, 1.57], [3.43, 7.46, 10.55], [2.99, 3.38, 5.86], [10.12, 7.42, 6.42], [2.93, 8.83, 5.06], [0.71, 0.71, 8.59], [5.18, 1.98, 5.71]]}}, "density": {"method": "The volume that VASP's r²SCAN+rVV10 gave after the learned potential's quench.", "known_error": "It was 4% from the measured density (root mean square) in 45 oxide glasses and dense films.", "g_per_cm3": 2.59}, "thermal_conductivity": {"method": "Calculated by the harmonic theory of Allen and Feldman, in r²SCAN+rVV10 without spin, by our plane-wave PAW DFT code. That relaxed the cell's atoms again at its volume, to 0.003 eV/Å, and found its force constants by perturbation theory, at 500 eV and Γ. They were interpolated to 4×4×4 wavevectors, with the long-ranged forces of the Born charges. A mode's diffusivity sums its couplings to the others by the heat flux, and we gave that sum's delta function a Gaussian's standard deviation of 1.6 meV, which is four spacings of the lower half of the modes. The modes have Bose–Einstein statistics, and the structure is frozen at every temperature. Anharmonicity, the long free paths of sound waves, any electrons' heat and a film's interfaces are left out.", "known_error": "It usually reads low, and it failed its check on films. For about 55 bulk oxide glasses at room temperature, it gave a median 0.8 of the measured value, and 0.65 to 1.1 for eight in ten. About a quarter of those were measured as diffusivities, which we multiplied by our own heat capacities. For 19 oxide and nitride films the median was 0.8 too, but that range was 0.5 to 1.6, and it predicted the changes between one laboratory's films no better than assuming none. In–Zn and In–Ga–Zn oxides read 0.45 to 0.75, and no oxide of Hf or Zr could be checked. Other temperatures are nearly unchecked, and the cold values can be much lower still, as Si₃N₄'s was at 100 K.", "at_300_k_w_per_m_k": 1.12, "along_x_y_and_z_at_300_k_w_per_m_k": [1.17, 1.09, 1.1], "by_temperature_w_per_m_k": {"100 K": 0.484, "150 K": 0.723, "200 K": 0.897, "250 K": 1.02, "300 K": 1.12, "400 K": 1.25, "500 K": 1.34, "600 K": 1.39}}, "dielectric_response": {"method": "Perturbation theory in r²SCAN+rVV10 by our DFT code, on a shifted 2×2×2 mesh, with the ions' part from the harmonic modes at Γ. One soft mode can dominate that part in a cell.", "known_error": "These weren't themselves checked against measurements. In 356 oxide cells both constants were a median 2% above those of a method in VASP, whose static constant erred by about 25% against measured oxides. That one was 1.6 to 1.8 times too high for five of nine films with much La or Zr, and only 0.4 to 0.6 of the four highest measured constants, those of Nb₂O₅, SrTa₂O₆, LaLuO₃ and a bismuth borate.", "electronic_dielectric_constant": 2.76, "static_dielectric_constant": 5.26, "mean_born_charges_e": {"N": -2.12, "O": -1.77, "Si": 3.24}}, "run_times": ["r²SCAN+rVV10 relaxation, perturbation theory with a field and Allen–Feldman sums in our DFT code (98 atoms): 336 s on 16 vCPUs (AMD EPYC)."]}